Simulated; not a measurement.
{"formula": "LaBiCu2O2S2", "space_group": "P4mm", "property": "point defect", "of": {"defect": "O on S's site", "site": ["S", "1b", 0.5, 0.5, 0.8286]}, "method": {"name": "HSE06 supercell at one k-point, with the atoms held where r²SCAN left them after a search in PBEsol, and corrected for its size", "program": "VASP 6.6.1, with our DFT code for the band gap and the permittivities, and pydefect 0.10.1 for the correction"}, "notes": ["An electron that might trap itself beside it wasn't sought. Only the nearest neighbours are listed, so longer bonds may be left out.", "The remaining notes are on the crystal's structure and ground state.", "r²SCAN binds monovalent Cu in oxides too weakly against divalent Cu and the metal, by about 0.1 eV for each Cu atom in our test against measurement. So it makes Cu₂O unstable against CuO and Cu, though the real one is stable.", "The ground state's two gaps alone don't show whether spin–orbit coupling has inverted the bands.", "r²SCAN puts Cu's and Ag's filled d levels too high, so such a compound's gap is typically 0.6 to 1.1 eV too narrow, and can close.", "With spin–orbit coupling a gap in r²SCAN is usually too narrow, unless the bands are inverted, so it needn't be nearer the real one than the gap without."], "structure": {"cell": {"a": 3.924, "c": 8.579}, "sites": [["La", "1a", 0, 0, 0], ["Bi", "1b", 0.5, 0.5, 0.2965], ["Cu", "2c", 0.5, 0, 0.6567], ["O", "2c", 0.5, 0, 0.1614], ["S", "1a", 0, 0, 0.5071], ["S", "1b", 0.5, 0.5, 0.8286]], "relaxed_in": "r²SCAN", "starting_structure": "a calculated one from the Open Quantum Materials Database"}, "values": {"host_band_gap_eV": 1.42, "stable_charges": [0], "transition_levels": []}, "ground_state": {"method": "r²SCAN", "program": "our DFT code", "energy_above_hull_meV_per_atom": 2, "magnetic_order": "none"}, "notes_on_the_results": {"notes": ["Charges from +2 to −2 were calculated, in a supercell of 64 atoms whose images lie 11.1 Å apart. There, at one mean-value k-point, away from Γ, VASP relaxed 16 defect structures with PBEsol, and then, with r²SCAN, the best at each charge that the defect held. A relaxation stops, often at its first step in the second functional, once it is predicted to gain under 4 meV more in the first or 8 meV in the second, and that gain is counted. One that runs out of steps may have up to 50 meV left. The size correction (after Kumagai and Oba) uses a static permittivity of 22 to 44 by axis. Of two sites it is on the one that is lowest at a charge of 0, by 0.50 eV in PBEsol. Its other charges were started only there, and on another site its levels may differ.", "VASP then ran HSE06 on one of the defect's structures and on the perfect cell, with the atoms held. Those are the states that were stable in r²SCAN or might become so, and the hybrid hasn't tested any other charge. The valence-band top is the perfect cell's highest level, moved by r²SCAN's step from its k-point to the true top, and the gap of 1.4 eV is HSE06's by our DFT code. These values leave out spin–orbit coupling, which narrows the ground state's gap by 0.22 eV.", "The defect is neutral at every Fermi level, with no level found in the gap. No positive state was found to be stable in the gap. No negative state was found to be stable in the gap.", "Counting from the valence-band top, the study from r²SCAN's energies, in the same gap, has no level in the gap.", "At a charge of 0, it has 2 Cu at 1.86 to 2.28 Å and 2 La at 2.46 to 2.50 Å, where S had 4 Cu at 2.45 Å and 4 La at 3.14 Å (of which 2 La are now 3.51 to 3.58 Å away and 2 Cu are now 3.32 to 3.77 Å away), and lies 0.8 Å off the site, and one Cu atom has moved 1.2 Å towards the defect's site."], "on_the_method": {"known_error": "This sort of defect wasn't checked systematically, but donors' levels deeper than 0.1 eV were 0.3 eV from measured ones on average, and anion vacancies' 0.5 eV."}}, "run_times": {"this_property": ["Our DFT code, r²SCAN single point, 2 runs (8 atoms): 11 s (64 k-points) and 16 s (294 k-points) on 4 vCPUs (Intel Xeon).", "Our DFT code, HSE06 single point (8 atoms, 128 k-points): 41 s on 16 vCPUs (Intel Xeon).", "Our DFT code, r²SCAN single point with band energies (8 atoms, 128 k-points, bands at 4 k-points): 11 s on 4 vCPUs (Intel Xeon).", "Our DFT code, r²SCAN DFPT Γ-point phonons, permittivity and Born charges with their ground state (8 atoms, 294 k-points, further k-points of its own for the field's response): 53 s on 16 vCPUs (AMD EPYC).", "pydefect, finite-size charge corrections, 15 runs: 2 to 3 s each on 4 vCPUs, summing to 35 s.", "Its runs, timed or not, include those on the perfect crystal, and the semilocal search for the defect's structures."]}}